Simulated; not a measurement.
{"formula": "CaMnC", "space_group": "P4/nmm", "property": "relaxed structure and formation energy", "method": {"name": "r²SCAN+rVV10", "program": "dft", "known_error": "On layered crystals in our tests, it missed measured formation enthalpies by 0.08 eV per atom and volumes by 1.9% on average. Its competing phases and elements may have used one too. Put on one zero, their energies agreed within 0.13 meV per atom in nine of ten, but about one magnetic run in fifty ended in another state."}, "notes": ["A learned potential took the relaxation's first steps, and DFT finished it. No distortion of lower symmetry was looked for, except any that an order of spins or orbitals brings, so the crystal may be unstable against one.", "The hull is built from a list of measured and predicted phases of these elements, in the same method. Most of those were relaxed by a learned potential and then loosely by DFT, which in a few left the potential's cell as it was.", "In our tests the cohesive energies of 22 transition metals missed by 0.4 eV per atom on average, and a compound carries its elements' errors in proportion.", "The states at the Fermi level are averaged over about 0.1 eV.", "Our list of phases has no other structure of this formula, so none was compared.", "r²SCAN+rVV10 can give a metal moments that are too large, or that the real one lacks, and can choose the wrong order."], "caution": "Some of these results are doubtful; see the notes after them.", "values": {"formation_energy_eV_per_atom": -0.121, "energy_above_hull_meV_per_atom": 44, "cohesive_energy_eV_per_atom": 4.58, "band_gap_eV": 0.0, "states_at_fermi_level_per_eV_per_atom": 0.25, "unenhanced_sommerfeld_coefficient_mJ_per_K2_per_mol_of_atoms": 0.59, "density_g_per_cm3": 3.66, "volume_Å3_per_atom": 16.21, "magnetic_order": "antiferromagnetic", "kind_of_order_is_decided_in_this_method": true, "net_moment_μB_per_formula_unit": 0.0, "dimensions_of_bonding": 2, "is_polar": false, "nearest_neighbours_Å": {"Mn–C": 2.0, "Ca–C": 2.82}, "neighbours": {"Ca": "4 C at 2.82 Å and 4 Mn at 3.04 Å", "Mn": "4 C at 2.00 Å, 4 Mn at 2.41 Å and 4 Ca at 3.04 Å [MnC₄ tetrahedron, angles 106 to 116°]", "C": "4 Mn at 2.00 Å and 4 Ca at 2.82 Å"}, "shortest_distances_of_other_pairs_Å": {"Ca–Ca": 3.41}, "lowest_mixture_of_other_formulas": [{"formula": "Ca2C3", "space_group": "C2/m", "share_of_atoms": 0.556, "formation_energy_eV_per_atom": -0.296, "structure_is_from": "our own calculations"}, {"formula": "Mn", "share_of_atoms": 0.333}, {"formula": "Ca", "share_of_atoms": 0.111}], "energy_above_that_mixture_meV_per_atom": 44}, "structure": {"origin_choice": 2, "cell": {"a": 3.407, "c": 8.379}, "sites": [["Ca", "2c", 0.25, 0.25, 0.3012], ["Mn", "2a", 0.75, 0.25, 0], ["C", "2c", 0.25, 0.25, 0.874]], "relaxed_in": "r²SCAN+rVV10", "before_relaxation": {"source": "a calculated one from the Open Quantum Materials Database", "space_group": "P4/nmm", "origin_choice": 2, "cell": {"a": 3.484, "c": 8.194}, "sites": [["Ca", "2c", 0.25, 0.25, 0.299], ["Mn", "2a", 0.75, 0.25, 0], ["C", "2c", 0.25, 0.25, 0.8889]]}}, "notes_on_the_results": {"notes": ["Through its 4 C, Ca shares edges with 4 Ca and 4 Mn, and corners with 4 Ca (Ca–C–Ca 117°) and 8 Mn. Through its 4 C, Mn shares edges with 4 Ca and 4 Mn, and corners with 8 Ca and 4 Mn (Mn–C–Mn 116°).", "The strongest bonds, judged by their lengths, form layers, and the shortest contact between those is Ca–Ca at 4.11 Å.", "The formation energy is relative to fcc Ca, antiferromagnetic δ-Mn (lower in r²SCAN+rVV10 than its usual form) and graphite.", "The relaxed crystal is itself among the listed phases, one from OQMD.", "Its electrons could fill whole bands, but these overlap the next by at least 1.56 eV.", "The Ca–Ca contact of 4.11 Å isn't counted as a bond, but is at most 5% longer than the bonds in Ca metal, so the crystal's bonding may well be three-dimensional after all."]}, "run_times": {"relaxation_and_ground_state": ["The learned potential PET-OMat, first guess at the structure, which DFT may not use (6 atoms): 11 s on 4 vCPUs (Intel Xeon).", "r²SCAN+rVV10 single point, 9 runs (6 atoms): from 7 s (100 k-points, spin-polarised) to 16 s (384 k-points, spin-polarised, light settings) on 4 vCPUs (AMD EPYC), summing to 99 s.", "r²SCAN+rVV10 single point, 12 runs (spin-polarised, light settings): from 7 s (12 atoms, 256 k-points) to 13 s (24 atoms, 128 k-points) on 16 vCPUs (AMD EPYC), summing to 1.9 min.", "r²SCAN+rVV10 relaxation, 6 runs (spin-polarised): from 12 s (6 atoms, 384 k-points, 8 steps) to 30 s (12 atoms, 192 k-points, 12 steps) on 16 vCPUs (AMD EPYC), summing to 1.8 min.", "r²SCAN+rVV10 single point (6 atoms, 432 k-points, spin-polarised, light settings): 18 s on 4 vCPUs (AMD EPYC).", "r²SCAN+rVV10 single point with band energies (12 atoms, 484 k-points, bands at 141 k-points, spin-polarised): 25 s on 16 vCPUs (AMD EPYC).", "Together these used 75 vCPU-minutes."]}}